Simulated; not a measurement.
{"formula": "BaB2O4", "space_group": "R3c", "property": "relaxed structure and formation energy", "method": {"name": "r²SCAN", "program": "dft", "known_error": "On oxides and halides in our tests, it missed measured formation enthalpies by 0.07 eV per atom and volumes by 1% on average. Its competing phases and elements may have used any of our builds. Put on one zero, their energies agreed within 0.13 meV per atom in nine of ten, but about one magnetic run in fifty ended in another state."}, "notes": ["A learned potential took the relaxation's first steps, and DFT finished it. No distortion of lower symmetry was looked for, except any that an order of spins or orbitals brings, so the crystal may be unstable against one.", "The hull is built from a list of measured and predicted phases of these elements, in the same method. Most of those were relaxed by a learned potential and then loosely by DFT, which in a few left the potential's cell as it was.", "A label such as B1 counts that element's sites, in the structure's order.", "The formation energy is relative to bcc Ba, α-rhombohedral B and O₂ molecules.", "A real form can lie above another if it is made at high pressure or temperature. DFT can also misrank two forms, as r²SCAN puts rutile above anatase, and hcp Co above bcc.", "The gap in r²SCAN is typically 20 to 30% too narrow, by our tests."], "structure": {"cell": {"a": 12.57, "c": 12.701}, "sites": [["Ba", "18b", 0.0032, 0.3601, 0], ["B", "18b", 0.1232, 0.0221, 0.1382], ["B", "18b", 0.1296, 0.0426, 0.8761], ["O", "18b", 0.0218, 0.1186, 0.6357], ["O", "18b", 0.0413, 0.1241, 0.3782], ["O", "18b", 0.1417, 0.4288, 0.8116], ["O", "18b", 0.1696, 0.4177, 0.5374]], "relaxed_in": "r²SCAN", "before_relaxation": {"source": "a measured one from the Crystallography Open Database", "space_group": "R3c", "cell": {"a": 12.531, "c": 12.721}, "sites": [["Ba", "18b", 0.0029, 0.3607, 0], ["B", "18b", 0.123, 0.0214, 0.1377], ["B", "18b", 0.1305, 0.0438, 0.8761], ["O", "18b", 0.0215, 0.1186, 0.6362], ["O", "18b", 0.0412, 0.1239, 0.3784], ["O", "18b", 0.1408, 0.4291, 0.812], ["O", "18b", 0.1699, 0.4173, 0.5379]]}}, "values": {"formation_energy_eV_per_atom": -2.894, "energy_above_hull_meV_per_atom": 8, "cohesive_energy_eV_per_atom": 6.58, "band_gap_eV": 5.46, "gap_is_direct": false, "least_direct_gap_eV": 5.54, "density_g_per_cm3": 3.83, "volume_Å3_per_atom": 13.79, "magnetic_order": "none", "dimensions_of_bonding": 3, "is_polar": true, "nearest_neighbours_Å": {"B–O": 1.32, "Ba–O": 2.63}, "neighbours": {"Ba": "8 O at 2.63 to 3.05 Å", "B1 and B2": "3 O at 1.32 to 1.41 Å", "O1 and O2": "2 B at 1.40 to 1.41 Å (124° apart) and 1 Ba at 2.77 to 2.79 Å", "O3 and O4": "1 B at 1.32 Å and 3 Ba at 2.63 to 3.05 Å"}, "shortest_distances_of_other_pairs_Å": {"Ba–B": 3.2}, "lowest_mixture_of_other_formulas": [{"formula": "BaB4O7", "space_group": "Pnma", "share_of_atoms": 0.571, "formation_energy_eV_per_atom": -2.807, "structure_is_from": "the Materials Project"}, {"formula": "Ba2B2O5", "space_group": "P2_1/c", "share_of_atoms": 0.429, "formation_energy_eV_per_atom": -2.974, "structure_is_from": "the Materials Project"}], "energy_above_that_mixture_meV_per_atom": -15}, "measured": ["Measured at an unlisted temperature: a = 12.531 Å and c = 12.721 Å (Lu et al., Acta Crystallographica C, 2006; COD 2015570). The relaxed volume is 0.5% larger. In the measured cell, the relaxed fractional coordinates put every atom within 0.02 Å of its measured place.", "The measured refractive index is 1.539, for light of 1,045 nm polarised along c (quoted by Sun et al., Molecules, 2023).", "The measured refractive index is 1.655, for light of 1,045 nm polarised in the basal plane (quoted by Sun et al., Molecules, 2023).", "Measured: band gap 6.24 eV (β, single crystal, 298 K, indirect, optical absorption edge).", "Measured: band gap 6.2 eV (β, single crystal, 298 K, direct).", "Measured: density 3.85 g/cm³ (β, 298 K).", "Measured: density 3.85 g/cm³ (β, single crystal).", "Measured: volume 13.66 Å³/atom (163 K, diffraction).", "Measured: volume 13.75 Å³/atom (98 K, diffraction).", "Measured: volume 13.84 Å³/atom (123 K, diffraction)."], "notes_on_the_results": {"notes": ["Its formula gives only the ratio of its atoms. Judged by their distances, some form B3O6 groups.", "Through its 8 O, Ba shares edges with 4 Ba and 2 B, and corners with 4 Ba and 6 B. Through its 3 O, each B shares an edge with 1 Ba, and corners with 3 Ba and 2 B (B–O–B 124°).", "The crystal lies 8 meV per atom above another structure of this formula, one from our own calculations in space group P2_1/c. That structure has a formation energy of −2.903 eV per atom and 12.0 Å³ per atom, and is listed with 28 atoms in its primitive cell. On its own mesh of k-points, that structure's gap is 6.1 eV in r²SCAN.", "The relaxed crystal is itself among the listed phases, one from the Materials Project, and the Materials Project or the COD lists a sample in its space group.", "No moments survive from a start with parallel spins.", "The band gap is indirect, from the zone-boundary point k = (0, 1, 0.5) to Γ. The least direct gap lies at Γ. Here k is in the reciprocal axes of the conventional cell."]}, "run_times": {"relaxation_and_ground_state": ["The learned potential PET-MAD, first guess at the structure, which DFT may not use (42 atoms): 19 s on 4 vCPUs (AMD EPYC).", "r²SCAN single point, 2 runs (42 atoms): 53 s (3×3×3 k-mesh, spin-polarised) and 79 s (108 k-points) on 4 vCPUs (Intel Xeon).", "r²SCAN relaxation (42 atoms, 3×3×3 k-mesh, 5 steps): 2.4 min on 4 vCPUs (AMD EPYC 7R43).", "r²SCAN single point with band energies, 2 runs (42 atoms, 3×3×3 k-mesh): 56 s (bands at 6 k-points) and 95 s (bands at 32 k-points) on 4 vCPUs (Intel Xeon Platinum 8259CL).", "Together these used 30 vCPU-minutes."]}}